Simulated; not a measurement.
{"material": "amorphous Ge₄₃Si₂₄Se₃₃", "family": "infrared chalcogenide glasses", "design": {"base": "Ge", "second": "Se", "second_percent": 33, "third": "Si", "third_percent": 24, "fourth": null, "fourth_percent": 0}, "nominal_atomic_percent": {"Ge": 43.0, "Se": 33.0, "Si": 24.0}, "method": "One cell of this glass, which learned potentials quenched from the melt and DFT then relaxed. One cell's values scatter about the glass's. The melts were cooled under a load, which was chosen to bring six trial glasses near their measured densities. So fast a quench leaves more disorder than a real glass has, and the composition may really crystallise or unmix. VASP then calculated the cells in r²SCAN+rVV10 at one k-point, without spin. A cell counts as relaxed if no force is over 0.15 eV/Å. A learned potential proposes how the ions follow a strain or a field, and directions in which it slides are pinned. That can leave one cell's modulus a fifth too high. The moduli are Voigt's averages, an upper bound. Neighbours are counted within 0.4 Å of the sum of their covalent radii but not across four-membered rings, and their means are over the atoms. The mean bond length averages each kind of bond's median. The formation energy is from the elements' crystals and molecules, whose runs had their own cutoff and k-meshes, with no correction. The electrons' responses are plain r²SCAN's. The spectrum is of independent electrons on a finer mesh, with the empty bands raised by HSE06's shift. Tauc's line is fitted where α is 100,000 to 400,000 per cm. The index is at 1550 nm, from that spectrum alone. The index leaves out the defects' absorption, below the Tauc gap or under 0.25 eV in r²SCAN. A nearly gapless cell's index can be a fifth from the others'.", "check_against_measurements": {"summary": "Against measurements on chalcogenide films and glasses, this method's mean error, and its root-mean-square error in a change, were: density 3% low and 4% (32 cases, and 1 with no value); Young's modulus 14% low and 20% (32 cases); index 7% high and 11% (18 cases); dielectric constant κ 4% high and 24% (8 cases, and 2 with no value); Tauc gap 22% low and 29% (27 cases). Over amorphous materials of all sorts, they were 1% high and 2% for 50 bond lengths, and 1% high and 13% for 53 coordination numbers. Between like materials the Tauc gap did no better than predicting no change. There were too few cases to judge dielectric constant κ. No formation energy or thermal conductivity was compared.", "properties": {"density": {"bar": "met", "least_change_taken_as_resolved": "10%"}, "Young's modulus": {"bar": "missed, with an error in a change of 20%, against a bar of 13% and 44% for predicting no change", "least_change_taken_as_resolved": "22%"}, "refractive index": {"bar": "missed, with an error in a change of 11%, against a bar of 3.5% and 22% for predicting no change", "least_change_taken_as_resolved": "13%"}, "mean bond length": {"bar": "missed, with an error in a change of 2.7% among films, against a bar of 2% and 22% for predicting no change", "least_change_taken_as_resolved": "4%"}, "mean coordination number": {"bar": "missed, with an error in a change of 13% (15% among films), against a bar of 10% and 69% for predicting no change", "least_change_taken_as_resolved": "17%"}}, "failed": {"Tauc gap, between like materials": "an error in a change of 29%, against a bar of 9% and 24% for predicting no change"}}, "atoms_in_the_cell": {"Ge": 43, "Se": 33, "Si": 24}, "density_g_per_cm3": 4.318, "youngs_modulus_gpa": 58.459, "mean_coordination": 3.38, "mean_bond_length_angstrom": 2.415, "formation_energy_ev_per_atom": -0.066, "bulk_modulus_gpa": 37.13, "shear_modulus_gpa": 23.618, "failures": [], "structure_from_the_learned_potential": {"cubic_cell_side_angstrom": 13.553, "positions_angstrom": {"Ge": [[8.45, 13.524, 0.806], [9.393, 8.896, 5.552], [12.041, 5.105, 10.082], [0.182, 5.435, 11.842], [9.413, 3.185, 12.341], [8.007, 2.444, 8.859], [0.176, 13.147, 0.623], [9.541, 9.034, 0.61], [6.091, 1.253, 11.468], [0.99, 1.395, 12.539], [1.029, 1.039, 5.954], [11.397, 7.688, 4.469], [12.215, 0.355, 2.51], [9.707, 8.24, 9.739], [4.849, 1.547, 13.482], [7.359, 10.904, 11.464], [7.547, 7.761, 4.318], [0.931, 1.546, 9.957], [7.959, 13.263, 11.809], [3.782, 10.238, 12.366], [0.23, 9.229, 13.204], [6.307, 12.275, 1.434], [13.339, 6.765, 5.855], [7.298, 3.367, 11.014], [9.813, 11.332, 4.669], [12.594, 9.482, 3.23], [11.688, 2.448, 7.279], [2.91, 2.929, 13.039], [12.212, 2.69, 3.325], [5.55, 5.091, 11.464], [2.838, 4.939, 11.385], [12.254, 6.509, 8.063], [12.969, 13.181, 4.73], [8.626, 2.452, 0.993], [11.177, 10.571, 1.521], [9.511, 3.465, 7.044], [10.13, 12.548, 2.436], [9.917, 3.551, 2.904], [2.32, 9.928, 0.722], [4.14, 13.461, 1.624], [12.942, 6.932, 0.12], [9.548, 5.723, 10.04], [11.123, 1.548, 11.301]], "Se": [[9.332, 0.517, 9.861], [3.077, 6.885, 12.934], [2.52, 11.77, 7.893], [12.269, 10.863, 5.224], [2.429, 3.316, 1.967], [6.574, 7.291, 10.973], [12.948, 3.336, 13.208], [6.548, 5.455, 7.28], [5.012, 5.051, 4.036], [12.454, 12.448, 8.301], [3.117, 2.516, 9.462], [0.611, 8.913, 10.887], [2.937, 12.32, 11.566], [7.133, 1.749, 4.418], [3.208, 7.614, 9.155], [2.08, 11.636, 3.963], [11.778, 8.766, 8.565], [7.05, 10.967, 3.291], [5.88, 5.2, 0.337], [1.108, 4.792, 5.433], [2.959, 8.454, 2.462], [7.311, 11.052, 7.822], [5.968, 8.45, 0.748], [9.324, 5.653, 12.725], [3.322, 1.33, 5.437], [6.188, 1.331, 7.726], [1.53, 8.458, 5.88], [10.134, 6.102, 2.815], [0.362, 6.083, 2.136], [9.354, 13.087, 6.297], [11.05, 11.418, 11.483], [5.52, 8.552, 5.409], [9.987, 5.866, 7.186]], "Si": [[3.71, 1.646, 3.229], [2.141, 12.098, 1.689], [12.488, 11.224, 13.265], [7.614, 8.996, 2.194], [4.055, 12.243, 9.542], [5.362, 8.294, 9.31], [9.44, 9.723, 11.733], [11.496, 0.165, 6.615], [4.813, 0.905, 9.505], [13.229, 3.017, 5.542], [8.361, 8.967, 7.8], [8.471, 3.565, 4.85], [5.884, 10.612, 9.575], [7.03, 5.452, 5.018], [2.764, 8.356, 11.259], [0.952, 13.463, 8.155], [6.418, 7.743, 7.339], [1.422, 9.41, 3.798], [5.598, 3.007, 3.235], [5.942, 10.519, 13.316], [6.32, 3.093, 1.036], [0.107, 3.849, 1.823], [12.389, 2.792, 9.542], [10.584, 6.881, 0.634]]}}, "structure_relaxed_by_dft": {"cubic_cell_side_angstrom": 13.503, "positions_angstrom": {"Ge": [[8.465, 13.463, 0.71], [9.518, 8.924, 5.623], [12.015, 5.127, 10.073], [0.212, 5.328, 11.857], [9.371, 3.221, 12.248], [7.981, 2.438, 8.834], [0.206, 13.076, 0.608], [9.518, 8.963, 0.67], [6.06, 1.213, 11.406], [0.956, 1.418, 12.51], [1.029, 1.067, 5.962], [11.348, 7.605, 4.43], [12.222, 0.303, 2.516], [9.695, 8.206, 9.734], [4.824, 1.557, 13.419], [7.306, 10.794, 11.405], [7.652, 7.775, 4.385], [0.913, 1.544, 9.93], [7.922, 13.161, 11.702], [3.757, 10.136, 12.325], [0.197, 9.14, 13.153], [6.32, 12.265, 1.423], [13.339, 6.836, 5.824], [7.25, 3.352, 10.981], [9.747, 11.346, 4.616], [12.574, 9.457, 3.311], [11.626, 2.498, 7.255], [2.889, 2.945, 12.932], [12.18, 2.635, 3.331], [5.512, 5.111, 11.348], [2.82, 4.906, 11.234], [12.31, 6.483, 8.047], [12.985, 13.111, 4.748], [8.618, 2.415, 0.952], [11.162, 10.515, 1.576], [9.433, 3.455, 6.995], [10.092, 12.527, 2.4], [9.876, 3.404, 2.843], [2.29, 9.799, 0.741], [4.129, 13.402, 1.588], [12.813, 6.858, 0.11], [9.53, 5.686, 9.918], [11.043, 1.532, 11.284]], "Se": [[9.313, 0.471, 9.764], [3.023, 6.794, 12.897], [2.468, 11.692, 7.89], [12.235, 10.848, 5.28], [2.439, 3.396, 1.92], [6.603, 7.339, 10.935], [12.781, 3.249, 13.231], [6.508, 5.413, 7.238], [5.033, 5.122, 3.953], [12.347, 12.459, 8.293], [3.102, 2.52, 9.338], [0.611, 8.902, 10.809], [2.89, 12.241, 11.54], [6.997, 1.743, 4.445], [3.235, 7.472, 9.128], [2.201, 11.629, 3.956], [11.746, 8.742, 8.514], [6.973, 10.972, 3.333], [5.785, 5.172, 0.32], [1.133, 4.805, 5.423], [2.907, 8.354, 2.518], [7.337, 11.052, 7.811], [5.917, 8.436, 0.849], [9.199, 5.689, 12.593], [3.304, 1.533, 5.403], [6.167, 1.312, 7.701], [1.619, 8.507, 5.929], [9.984, 5.873, 2.742], [0.302, 6.052, 2.159], [9.295, 13.179, 6.186], [10.984, 11.436, 11.494], [5.537, 8.529, 5.403], [9.996, 5.836, 7.123]], "Si": [[3.645, 1.676, 3.168], [2.165, 12.01, 1.664], [12.453, 11.151, 13.236], [7.61, 8.985, 2.246], [4.014, 12.188, 9.518], [5.357, 8.274, 9.277], [9.429, 9.673, 11.719], [11.456, 0.229, 6.546], [4.766, 0.886, 9.453], [13.192, 3.048, 5.539], [8.364, 8.943, 7.807], [8.433, 3.5, 4.789], [5.842, 10.573, 9.507], [7.057, 5.456, 4.97], [2.728, 8.259, 11.212], [0.927, 13.412, 8.141], [6.425, 7.714, 7.323], [1.448, 9.43, 3.853], [5.556, 3.034, 3.196], [5.91, 10.471, 13.298], [6.318, 3.102, 1.022], [0.1, 3.825, 1.833], [12.311, 2.806, 9.527], [10.479, 6.761, 0.661]]}}, "run_times": ["melt and quench on a learned NEP in LAMMPS, and an anneal on PET-MAD-S 1.6, 6 runs (100 atoms): 957 to 1,515 s each on 4 vCPUs (AMD EPYC, Intel Xeon).", "r²SCAN+rVV10 relaxation in VASP, 6 runs (100 atoms): 269 to 676 s each on 16 vCPUs (AMD EPYC, Intel Xeon).", "r²SCAN response to a field in VASP, with no result, 2 runs: 52 to 62 s each on 16 vCPUs (AMD EPYC, Intel Xeon).", "r²SCAN+rVV10 elastic constants in VASP, 6 runs (100 atoms): 584 to 1,137 s each on 16 vCPUs (AMD EPYC, Intel Xeon).", "HSE06 levels in VASP, 4 runs (100 atoms): 108 to 140 s each on 16 vCPUs (AMD EPYC, Intel Xeon).", "r²SCAN optical spectrum in VASP, 4 runs (100 atoms): 312 to 1,011 s each on 16 vCPUs (AMD EPYC, Intel Xeon).", "r²SCAN response to a field in VASP, 2 runs (100 atoms): 1,158 to 2,162 s each on 16 vCPUs (AMD EPYC, Intel Xeon).", "r²SCAN+rVV10 force constants in VASP, 2 runs (100 atoms): 335 to 452 s each on 16 vCPUs (Intel Xeon)."]}